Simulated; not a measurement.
{"fragment": "cyclo[CH(SiI)CHCHCHCH]", "formula": "SiC5H5I", "face": "Mo₅Si₃(110)", "about": "Part of a network of reactions for the thermal atomic layer deposition of Mo5Si3 on itself. The slab was cut from the crystal at rev-vdW-DF2's lattice (a = 9.661, c = 4.905 Å), and is 6.8 Å thick, with its lowest 39% of atoms held and Si outermost. In rev-vdW-DF2 it had the lowest surface energy of 18 endings of 3 low-index faces that aren't polar, each in its smallest cell, at chemical potentials midway between those of the film's equilibria with its two neighbouring solids. In rev-vdW-DF2's tests of this slab with Cl, CO and an adatom, a finer k-mesh than the energies' moved an energy of adsorption by up to 0.01 eV (0.7%), a wider cell (where the site was the same) by 0.010 eV (0.5%), and more held layers by 0.11 eV (5.8%), where the percentages are of those energies' mean size.", "method": "Plane-wave PAW DFT. rev-vdW-DF2 made the structures and vibrations, from starts that learned potentials proposed, and r²SCAN+rVV10, optB88-vdW and RPBE are single points on those structures. optB88-vdW is close kin to rev-vdW-DF2, so their agreement shows little, and RPBE has no dispersion, so it binds large fragments too weakly. A star marks what is adsorbed. Each fragment is alone in its cell on a clean face, where a film that grows is crowded and rough. Energies are electronic, with no zero-point energy unless they say so. The slab is Mo30Si24, with its lowest 21 atoms held, in a cell of 1.01 nm² by 25 Å, with a dipole correction. Its k-mesh is 2×2 shifted for structures and 3×3 for energies, which are extrapolated from a Gaussian smearing of 0.2 eV. Each energy had a search for lower electronic states. rev-vdW-DF2's also tested for a magnet, and the other methods have spin only where it found one. Free molecules and solids were relaxed in rev-vdW-DF2 too, in cells and meshes of their own, and each method has one cutoff for them and the slab. Atoms count as bonded within 1.22 times the sum of their covalent radii plus 0.1 Å, and hollows of different stacking aren't told apart. Wavenumbers are with the slab held still, so by the reduced mass the stretch of a bond to one of its atoms is too low, by up to about half where that atom is much the lighter.", "search": "The learned potential PET-MAD relaxed 112 starts, which were made by docking it at random sites. It then tried 96 changes to the lowest. Another learned potential relaxed 144 more starts. DFT relaxed 6 of the proposed structures.", "known_errors": ["Against 9 binding energies of H, O and small molecules on Ru, Rh and Ir, derived from measurements, the mean absolute error was 0.33 eV (29% of the mean size) in rev-vdW-DF2, 0.49 (43%) in r²SCAN+rVV10, 0.33 (29%) in optB88-vdW and 0.29 (25%) in RPBE. In rev-vdW-DF2, all of them were too strong. RPBE's error is mostly that of NH₃ and two alkanes, which it binds too weakly or not at all. In rev-vdW-DF2, 7 differences between them of over 0.2 eV (0.61 on average) were 25% off, and 100% had the right sign. So rev-vdW-DF2 missed our pass mark (0.2 eV and 25%, with differences under 50% off and 85% right in sign). Trends between faces are barely tested. No measured case had a halogen, a precursor or a large ligand, or was on Mo or a compound.", "A random 75 early fragments were searched again, about three times as hard and from another seed. In rev-vdW-DF2 that found a state over 0.1 eV lower (3% of a mean formation energy) in 6 of them, by at most 0.8 eV. The larger ones among them had had about 50 to 65 starts on PET-MAD, where later ones have 112."], "first_starts_that_became_something_else_on_PET-MAD": {"cyclo[CH(Si)CHCHCHCH]* + I*": 28, "[I][Si]1[CH]2[CH][CH][CH][CH]21*": 7, "(Cp)* + I* + Si*": 2, "[CH]1[CH][CH]2[Si][CH]2[CH]1* + I*": 2, "others": 3}, "formation_energy_eV": {"reaction": "HI(g) + SiH4(g) + 5 CH4(g) → cyclo[CH(SiI)CHCHCHCH]* + 10 H2(g)", "rev-vdW-DF2": 3.2, "r²SCAN+rVV10": 3.77, "optB88-vdW": 3.43, "RPBE": 5.74, "range": "2.54 eV, 63% of their mean size (0.57 eV without RPBE)", "signs": "agree"}, "in_rev-vdW-DF2": {"bonded": "I to 2 Mo; Si to 3 Mo and 3 Si; C to 1 Mo (×2); C to 1 Si (×2)", "bonds_to_the_slab_Å": {"I1–Mo(s)": [2.85, 2.86], "Si2–Si(s)": [2.35, 2.36, 2.59], "Si2–Mo(s)": [2.59, 2.67, 3.19], "C5–Mo(s)": [2.54], "C7–Mo(s)": [2.55], "C9–Si(s)": [1.92], "C11–Si(s)": [1.93]}, "own_bonds_Å": {"Si2–C3": 1.93, "C3–C5": 1.51, "C5–C7": 1.39, "C7–C9": 1.5, "C3–C11": 1.57, "C9–C11": 1.55}, "bader_charge_e": -1.7, "bader_charges_e": {"I1": -0.35, "Si2": 0.5, "C3": -0.58, "C5": -0.14, "C7": -0.14, "C9": -0.59, "C11": -0.6}, "work_function_eV": {"clean": 4.92, "with_it": 4.07}, "d_band_centre_of_the_bonded_atoms_when_clean_eV": -0.34, "largest_move_of_a_slab_atom_Å": 0.4, "poses_and_their_eV_above_it_on_the_structures_mesh": [["I to 2 Mo; Si to 3 Mo and 3 Si; C to 1 Mo (×2); C to 1 Si (×2)", 0.0], ["Si to 1 Mo and 2 Si; C to 1 Si (×2)", 0.15], ["Si to 2 Mo; C to 1 Si (×2)", 0.27], ["I to 1 Mo; Si to 2 Mo and 1 Si; C to 1 Si (×2)", 0.38], ["Si to 2 Mo and 1 Si; C to 1 Si (×2)", 0.55], ["I to 1 Mo; Si to 1 Mo and 2 Si; C to 1 Si (×2)", 0.64]], "structure_Å": "I1 0.00 0.00 1.60; Si2 -0.63 2.98 0.54; C3 -1.56 3.91 1.95; H4 -1.41 3.46 2.95; C5 -3.01 4.00 1.56; H6 -3.68 3.14 1.66; C7 -3.44 5.31 1.51; H8 -4.49 5.61 1.53; C9 -2.34 6.30 1.77; H10 -2.50 6.94 2.65; C11 -1.07 5.40 1.82; H12 -0.34 5.70 2.58; Mo(s) 0.72 1.27 -0.86; Mo(s) -1.14 -0.61 -0.93; Mo(s) -0.32 3.81 -1.98; Si(s) -2.10 2.00 -1.02; Mo(s) -2.95 4.64 -0.91; Si(s) 1.52 3.89 0.18; Si(s) -0.35 5.50 0.03; Si(s) -2.38 7.12 0.04"}, "notes_on_the_results": {"doubts": ["It is 0.15 eV higher in rev-vdW-DF2 in the lowest pose found with no bond past the usual limit."]}, "run_times": ["a search for a fragment's poses with the learned potential PET-MAD (66 atoms): 579 s on 16 vCPUs (Intel Xeon).", "relaxations with a learned potential, and not DFT (66 atoms): 26 s on one shared H100.", "rev-vdW-DF2 relaxation of a slab, 7 runs (54 to 66 atoms): 20 to 328 s each on 16 vCPUs (AMD EPYC, Intel Xeon).", "rev-vdW-DF2 single point on a slab, with a search for lower electronic states, 3 runs (54 to 66 atoms): 17 to 545 s each on 16 vCPUs (AMD EPYC, Intel Xeon).", "r²SCAN+rVV10 single point on a slab, with a search for lower electronic states, 2 runs (54 to 66 atoms): 51 to 178 s each on 16 vCPUs (AMD EPYC, Intel Xeon).", "optB88-vdW single point on a slab, with a search for lower electronic states, 2 runs (54 to 66 atoms): 37 to 41 s each on 16 vCPUs (AMD EPYC, Intel Xeon).", "RPBE single point on a slab, with a search for lower electronic states, 2 runs (54 to 66 atoms): 36 to 41 s each on 16 vCPUs (AMD EPYC, Intel Xeon).", "rev-vdW-DF2 force constants of an adsorbate by finite differences in the DFT code, 2 runs (66 atoms): 679 to 743 s each on 16 vCPUs (Intel Xeon)."]}